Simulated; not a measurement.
{"formula": "Sc4Ge2N", "space_group": "I4/mmm", "property": "optical response and colour of a metal", "method": {"name": "r²SCAN", "program": "dft", "known_error": "In our tests on 21 metals, its reflectance near 633 nm missed the measured one by 4 percentage points in the median, but by 19 to 28 in copper, TiN and AuAl₂, and in an earlier test by 38 in VN."}, "notes": ["The spectrum is that of independent particles, without local fields or spin–orbit coupling. The free electrons' damping isn't calculated, but taken as 0.1 eV. The transitions between bands are smeared by 0.1 eV, and their lifetimes, which would smooth peaks and dips, are left out.", "A reflectance is a flat surface's at normal incidence, and the colour is that of its mirror reflection in daylight. They and ε are means over polarisations. The film is free-standing and has that mean ε, and the sunlight is AM1.5G. The sphere is far smaller than the wavelength, and a value for a range is a mean over photon energy. The dip is the lowest clear local minimum from 390 to 750 nm, and its place is only rough.", "These are the figures of the magnetic order that is given, and can change much with that order. The plasma energy and colour can be far off if the moments are false.", "The lowest plasmon is taken as the first energy at which ε₁ rises through zero with an ε₂ under 2, or under 5 if that zero is sharp. The strongest peak of energy loss can lie far higher. Over 8 eV ε₁ often grazes zero, so the plasmon can be many eV wide, and another zero could have counted. Its energy hasn't been tested against measurement."], "caution": "The crystal's structure or ground state is in some doubt; see the notes after the results.", "values": {"unscreened_plasma_energy_of_free_electrons_eV": 2.37, "polarisation_of_plasmon_and_onset": "none, as they are those of the mean ε", "lowest_plasmon_eV": 15.06, "interband_onset_eV": null, "reflectance_percent": {"450 nm": 39, "550 nm": 46, "633 nm": 47, "650 nm": 46}, "permittivity_at_633_nm": {"ε1": 7.9, "ε2": 18}, "dip_in_reflectance": {"wavelength_nm": 410, "reflectance_percent": 36}, "interband_ε2": {"0.5 eV": 29, "0.75 eV": 21, "1 eV": 15, "1.25 eV": 13, "1.5 eV": 15, "2 eV": 18, "3 eV": 9.6, "5 eV": 8.5}, "colour_CIELAB": {"L*": 73, "a*": -1, "b*": 7, "C*": 7}, "sunlight_absorbed_by_an_opaque_piece_percent": 55, "daylight_through_a_10_nm_film_percent": 29, "width_of_hyperbolic_range_eV": 0.0, "absorption_of_a_small_sphere_in_water_um2_per_um3": {"400 to 700 nm": 15, "700 to 1350 nm": 5.9}, "mean_interband_ε2_from_800_to_2500_nm": 18}, "structure": {"cell": {"a": 4.236, "c": 14.256}, "sites": [["Sc", "4c", 0, 0.5, 0], ["Sc", "4e", 0, 0, 0.1645], ["Ge", "4e", 0, 0, 0.3595], ["N", "2a", 0, 0, 0]], "relaxed_in": "r²SCAN", "starting_structure": "a calculated one from the Alexandria database"}, "ground_state": {"method": "r²SCAN", "program": "dft", "energy_above_hull_meV_per_atom": 61, "magnetic_order": "ferromagnetic", "kind_of_order_is_decided_in_this_method": false}, "notes_on_the_results": {"notes": ["The mean ε₁ first rises through zero at 0.74 eV, but with an ε₂ of 23 that is too damped to count as a plasmon. The lowest zero that is sharp, or has little loss, is the plasmon at 15.06 eV.", "Up to 8 eV, the mean ε₂ of the transitions between bands has local peaks of 18 at 2.0 eV, 15 at 3.7 eV and 9.7 at 5.6 eV. It is already over 1 at 0.3 eV, the lowest energy that is looked at, so no onset is given. A clear window, in which it stays under 1 just above the plasmon, is looked for only where the plasmon lies under 5 eV.", "The absorption of a small sphere of it in water has no strong, clear peak between 0.5 and 5 eV, but rises to 50 μm² per μm³ by 5 eV. The sphere's plasmon needs ε₁ near −3.5 and a small ε₂.", "From 3.78 eV to 4.79 eV, ε₁ is negative for one polarisation and positive for another, and that is the widest of several such stretches. But to count as hyperbolic it has to be larger in size than ε₂ in both, and no such range is 0.05 eV wide. Within that stretch it comes nearest at 4.28 eV, where ε is −2.4 + 10i across c and 3.0 + 7.8i along c.", "The remaining notes are on the crystal's structure and ground state.", "The magnetic order is undecided, since the lowest states are too close to rank with confidence. DFT often gives a metal weak moments that the real one lacks, so this one's may not be real."]}, "run_times": {"this_property": ["r²SCAN single point with independent-particle optics (7 atoms, 800 k-points, 58 empty bands, spin-polarised): 45 min on 4 vCPUs (AMD EPYC)."]}}